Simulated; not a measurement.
{"formula": "BaAuInGa2", "space_group": "Imm2", "property": "optical response and colour of a metal", "method": {"name": "r²SCAN", "program": "dft", "known_error": "In our tests on 21 metals, its reflectance near 633 nm missed the measured one by 4 percentage points in the median, but by 19 to 28 in copper, TiN and AuAl₂, and in an earlier test by 38 in VN."}, "notes": ["The spectrum is that of independent particles, without local fields or spin–orbit coupling. The free electrons' damping isn't calculated, but taken as 0.1 eV. The transitions between bands are smeared by 0.1 eV, and their lifetimes, which would smooth peaks and dips, are left out.", "A reflectance is a flat surface's at normal incidence, and the colour is that of its mirror reflection in daylight. They and ε are means over polarisations. The film is free-standing and has that mean ε, and the sunlight is AM1.5G. The sphere is far smaller than the wavelength, and a value for a range is a mean over photon energy. The dip is the lowest clear local minimum from 390 to 750 nm, and its place is only rough.", "r²SCAN puts the filled d bands of Au too high, so any transitions from them begin too low, in a true metal by some tenths of an eV.", "The lowest plasmon is taken as the first energy at which ε₁ rises through zero with an ε₂ under 2, or under 5 if that zero is sharp. The strongest peak of energy loss can lie far higher. Over 8 eV ε₁ often grazes zero, so the plasmon can be many eV wide, and another zero could have counted. Its energy hasn't been tested against measurement."], "structure": {"cell": {"a": 4.588, "b": 4.624, "c": 11.459}, "sites": [["Ba", "2a", 0, 0, 0], ["Au", "2a", 0, 0, 0.3802], ["In", "2b", 0, 0.5, 0.2463], ["Ga", "2a", 0, 0, 0.6083], ["Ga", "2b", 0, 0.5, 0.7502]], "relaxed_in": "r²SCAN", "starting_structure": "a calculated one from the Alexandria database"}, "values": {"unscreened_plasma_energy_of_free_electrons_eV": 5.27, "least_unscreened_plasma_energy_over_polarisations_eV": 4.51, "polarisation_of_plasmon_and_onset": "along a", "lowest_plasmon_eV": 11.41, "interband_onset_eV": null, "reflectance_percent": {"450 nm": 53, "550 nm": 55, "633 nm": 60, "650 nm": 60}, "permittivity_at_633_nm": {"ε1": -6.7, "ε2": 16}, "dip_in_reflectance": {"wavelength_nm": 470, "reflectance_percent": 52}, "interband_ε2": {"0.5 eV": 36, "0.75 eV": 21, "1 eV": 24, "1.25 eV": 31, "1.5 eV": 31, "2 eV": 16, "3 eV": 14, "5 eV": 5.6}, "plasmonic_quality_−ε1/ε2_at_633_nm": 0.41, "colour_CIELAB": {"L*": 79, "a*": 3, "b*": 3, "C*": 4}, "sunlight_absorbed_by_an_opaque_piece_percent": 38, "daylight_through_a_10_nm_film_percent": 29, "width_of_hyperbolic_range_eV": 0.0, "absorption_of_a_small_sphere_in_water_um2_per_um3": {"400 to 700 nm": 17, "700 to 1350 nm": 5.3}, "mean_interband_ε2_from_800_to_2500_nm": 27}, "ground_state": {"method": "r²SCAN", "program": "dft", "energy_above_hull_meV_per_atom": 24, "magnetic_order": "none"}, "notes_on_the_results": {"notes": ["The free electrons' plasma energy is 5.27 eV (5.6 along a, 5.6 along b and 4.5 along c). The plasmon is given for light polarised along a, where the crystal conducts best. That polarisation's ε₁ first rises through zero at 1.32 eV, but with an ε₂ of 29 that is too damped to count as a plasmon. The lowest zero that is sharp, or has little loss, is the plasmon at 11.41 eV.", "Up to 8 eV, the mean ε₂ of the transitions between bands has a local peak of 33 at 1.4 eV. For light polarised along a, the ε₂ of the transitions between bands is already over 1 at 0.3 eV, the lowest energy that is looked at, so no onset is given. A clear window, in which it stays under 1 just above the plasmon, is looked for only where the plasmon lies under 5 eV.", "At 633 nm, by axis, ε is −12 + 19i along a, −12 + 16i along b and 3.5 + 14i along c. Depending on the polarisation, it reflects 67% along a, 68% along b and 45% along c, a contrast of 23 points.", "The absorption of a small sphere of it in water has no strong, clear peak between 0.5 and 5 eV, but rises to 100 μm² per μm³ by 5 eV. The sphere's plasmon needs ε₁ near −3.5 and a small ε₂.", "From 1.79 eV to 2.85 eV, ε₁ is negative for one polarisation and positive for another, and that is the widest of several such stretches. But to count as hyperbolic it has to be larger in size than ε₂ in both, and no such range is 0.05 eV wide. Within that stretch it comes nearest at 1.92 eV, where ε is −12 + 20i along a, −12 + 17i along b and 3.4 + 14i along c."]}, "run_times": {"this_property": ["r²SCAN single point with independent-particle optics (5 atoms, 480 k-points, 240-point k-mesh for the optics, 75 bands, k·p interpolation between the k-points): 67 s on 4 vCPUs (AMD EPYC)."]}}